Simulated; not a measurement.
{"formula": "Mg3Pt2", "space_group": "Immm", "property": "Bader charges", "method": {"name": "r²SCAN, with Bader's analysis of the density", "program": "our DFT code", "known_error": "In our tests on over 100 crystals, our DFT code's and VASP's mean charges of an element differed by 0.01 e in the median, and by about 0.3 e at most, in perchlorates, where our DFT code's match a calculation with all the electrons."}, "notes": ["A Bader charge is not an oxidation state: in a salt it's usually smaller, and in an alloy it also counts how the atoms share the space.", "Our own script averages the atoms' charges, and gives any maximum of the density on a bond between two like atoms of a non-metal or metalloid to those atoms.", "Electrons between the atoms, as in an electride, count as an atom's unless the density has a maximum there.", "The values leave out spin–orbit coupling."], "caution": "The crystal's structure or ground state is in some doubt; see the notes after the results.", "structure": {"cell": {"a": 4.202, "b": 5.69, "c": 7.398}, "sites": [["Mg", "2a", 0, 0, 0], ["Mg", "4j", 0.5, 0, 0.302], ["Pt", "4h", 0, 0.2295, 0.5]], "relaxed_in": "r²SCAN", "starting_structure": "a calculated one from the Alexandria database"}, "values": {"mean_charges_e": {"Mg": 1.57, "Pt": -2.36}, "mean_basin_volumes_Å3": {"Mg": 6.2, "Pt": 35.0}}, "ground_state": {"method": "r²SCAN", "program": "our DFT code", "energy_above_hull_meV_per_atom": 24, "magnetic_order": "none"}, "notes_on_the_results": {"notes": ["The remaining notes are on the crystal's structure and ground state.", "The crystal lies 24 meV per atom above another structure of this formula, one from our own calculations in space group C2/c."]}, "run_times": {"this_property": ["Our DFT code, r²SCAN single point with Bader charges (5 atoms, 1,152 k-points): 17 s on 4 vCPUs (AMD EPYC)."]}}